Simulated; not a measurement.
{"formula": "YPdAl", "space_group": "Pnma", "property": "surface energy and work function", "of": {"face": "(1 0 1)", "termination": "YPd, with Y at 0.30 Å beneath it as cut"}, "method": {"name": "r²SCAN on a slab", "program": "dft", "known_error": "In our r²SCAN tests, work functions were 0.2 eV too low on average and up to 0.7 (37 faces of 16 crystals), and five elements' mean surface energies within 21% of measurement; compounds' are untested."}, "notes": ["The surface stress is rough: in our test on one face of a metal, it went from 0.8 to 1.9 N/m with the mesh and the thickness.", "The cut breaks 13.0 Y–Al (3.27 to 3.28 Å), 13.0 Y–Pd (2.85 to 3.12 Å), 13.0 Y–Y (3.60 to 3.62 Å) and 4.3 Pd–Al (2.63 Å) bonds per nm², for the two new faces together.", "The slab is bare and stoichiometric. A learned potential (PET-OMat) chose its cut and starting positions, from which r²SCAN relaxed it. A reconstruction may have been missed, and no other thickness was tried."], "structure": {"cell": {"a": 6.934, "b": 4.45, "c": 7.705}, "sites": [["Y", "4c", 0.0312, 0.25, 0.1813], ["Pd", "4c", 0.2759, 0.25, 0.8841], ["Al", "4c", 0.1457, 0.25, 0.564]], "relaxed_in": "r²SCAN", "starting_structure": "a calculated one from the Materials Project", "slab": {"atoms": 24, "thickness_A": 10.3, "surface_cell": {"a": 4.45, "b": 10.37, "gamma": 90.0}}}, "values": {"surface_energy_J_per_m2": 1.23, "work_function_eV": 3.06, "tensile_surface_stress_averaged_over_directions_N_per_m": 1.8, "outer_atoms_move_out_from_slab_middle_A": {"Pd": -0.24, "Y": -0.1}}, "ground_state": {"method": "r²SCAN", "program": "dft", "energy_above_hull_meV_per_atom": 0, "magnetic_order": "none"}, "run_times": {"this_property": ["The learned potential PET-OMat, first guess at the structure, which DFT may not use (12 atoms): 8 s on 4 vCPUs (AMD EPYC).", "The learned potential PET-OMat, screening and relaxations of candidate slabs, 3 runs (at most 112 atoms): from 59 s (1 face) to 4.2 min (13 faces) on 16 vCPUs (AMD EPYC), summing to 6.2 min.", "r²SCAN relaxation in a fixed cell, 3 runs (24 atoms, cell with vacuum, 5 steps): from 32 s (36 k-points) to 49 s (54 k-points) on 16 vCPUs (AMD EPYC), summing to 1.9 min.", "r²SCAN single point, 6 runs: from 16 s (12 atoms, 936 k-points) to 50 s (24 atoms, 104 k-points, cell with vacuum) on 16 vCPUs (AMD EPYC), summing to 3.2 min.", "Together these used 3.0 vCPU-hours.", "These runs were for 3 cuts of its faces together."]}}